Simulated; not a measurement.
{"formula": "Ca2Pd2Sn", "space_group": "C2/c", "property": "relaxed structure and formation energy", "method": {"name": "r²SCAN", "program": "dft", "known_error": "On alloys and other crystals with few anions or none in our tests, it missed measured formation enthalpies by 0.05 eV per atom and volumes by 1.5% on average. Its competing phases and elements may have used any of our builds. Put on one zero, their energies agreed within 0.13 meV per atom in nine of ten, but about one magnetic run in fifty ended in another state."}, "notes": ["A learned potential took the relaxation's first steps, and DFT finished it. No distortion of lower symmetry was looked for, except any that an order of spins or orbitals brings, so the crystal may be unstable against one.", "The values with spin–orbit coupling rest on a further run, with no atom moved. All the others leave it out.", "The hull is built from a list of measured and predicted phases of these elements, in the same method. Most of those were relaxed by a learned potential and then loosely by DFT, which in a few left the potential's cell as it was.", "In our tests the cohesive energies of 22 transition metals missed by 0.4 eV per atom on average, and a compound carries its elements' errors in proportion.", "The states at the Fermi level are averaged over about 0.1 eV.", "The formation energy is relative to fcc Ca, fcc Pd (ferromagnetic in r²SCAN, unlike the real metal; the moments lower that metal by about 10 meV per Pd atom) and grey Sn.", "r²SCAN puts grey tin, the reference for Sn, about 0.1 eV per atom too far below white tin, the metal (against the real difference in Mehl et al., arXiv:2010.07168). So a metal's formation energy can be about 0.1 eV too high for each Sn atom, as our fit to measured intermetallics also finds, with a wide scatter. That changes its energy above the hull only where elemental Sn is a competing phase."], "values": {"formation_energy_eV_per_atom": -0.817, "energy_above_hull_meV_per_atom": 0, "cohesive_energy_eV_per_atom": 3.94, "band_gap_eV": 0.0, "states_at_fermi_level_per_eV_per_atom": 0.63, "unenhanced_sommerfeld_coefficient_mJ_per_K2_per_mol_of_atoms": 1.48, "density_g_per_cm3": 5.99, "volume_Å3_per_atom": 22.83, "magnetic_order": "none", "formation_energy_with_spin_orbit_eV_per_atom": -0.813, "band_gap_with_spin_orbit_eV": 0.0, "states_at_fermi_level_with_spin_orbit_per_eV_per_atom": 0.63, "dimensions_of_bonding": 3, "is_polar": false, "nearest_neighbours_Å": {"Pd–Sn": 2.7, "Ca–Pd": 3.04}, "neighbours": {"Ca": "6 Pd at 3.04 to 3.21 Å, 4 Sn at 3.38 to 3.48 Å and 5 Ca at 3.64 to 3.80 Å", "Pd": "2 Sn at 2.70 and 2.71 Å, 2 Pd at 2.71 and 3.04 Å and 6 Ca at 3.04 to 3.21 Å", "Sn": "4 Pd (2 at 2.70 and 2 at 2.71 Å) and 8 Ca at 3.38 to 3.48 Å [distorted icosahedron]"}, "lowest_mixture_of_other_formulas": [{"formula": "Ca3Pd2Sn2", "space_group": "Pbcm", "share_of_atoms": 0.7, "formation_energy_eV_per_atom": -0.848, "structure_is_from": "Alexandria"}, {"formula": "CaPd2", "space_group": "Fd-3m", "share_of_atoms": 0.3, "formation_energy_eV_per_atom": -0.716, "structure_is_from": "the Materials Project"}], "energy_above_that_mixture_meV_per_atom": -8}, "structure": {"cell": {"a": 10.001, "b": 5.687, "c": 8.258, "beta": 103.51}, "sites": [["Ca", "8f", 0.15, 0.1465, 0.1497], ["Pd", "8f", 0.131, 0.3654, 0.4973], ["Sn", "4e", 0, 0.6527, 0.25]], "relaxed_in": "r²SCAN", "before_relaxation": {"source": "a calculated one, made by putting other elements into a structure from the Materials Project or the Crystallography Open Database and relaxing it with the learned potential PET-OMat", "space_group": "C2/c", "cell": {"a": 10.156, "b": 5.743, "c": 8.28, "beta": 104.81}, "sites": [["Ca", "8f", 0.1497, 0.1469, 0.1498], ["Pd", "8f", 0.1322, 0.3651, 0.4997], ["Sn", "4e", 0, 0.6557, 0.25]]}}, "notes_on_the_results": {"notes": ["Learned potentials relaxed some other structures of this formula and put them higher, and DFT didn't calculate them, so one may still be lower. The nearest is in space group Fdd2, and is estimated to lie about 15 meV per atom higher.", "The relaxed crystal is itself among the listed phases, one from OQMD.", "No lower state came from starting with parallel or opposed spins."]}, "run_times": {"relaxation_and_ground_state": ["The learned potential PET-MAD, first guess at the structure, which DFT may not use (10 atoms): 12 s on 4 vCPUs (Intel Xeon).", "r²SCAN single point, 2 runs (10 atoms): 12 s (144 k-points, light settings) and 16 s (48 k-points, spin-polarised) on 4 vCPUs (AMD EPYC).", "r²SCAN single point, 9 runs: from 9 s to 16 s (both of those: 10 atoms, 144 k-points, spin-polarised, light settings) on 16 vCPUs (AMD EPYC), summing to 1.9 min.", "r²SCAN relaxation (10 atoms, 192 k-points, 5 steps): 16 s on 16 vCPUs (AMD EPYC).", "r²SCAN single point with band energies (10 atoms, 200 k-points, bands at 297 k-points): 23 s on 16 vCPUs (AMD EPYC).", "r²SCAN single point with density of states (10 atoms, 90 k-points, 720-point k-mesh for the density of states): 18 s on 16 vCPUs (AMD EPYC).", "r²SCAN+SOC single point with density of states (10 atoms, 90 k-points, 720-point k-mesh for the density of states): 54 s on 16 vCPUs (AMD EPYC).", "Together these used 62 vCPU-minutes."]}}